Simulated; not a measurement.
{"formula": "LaFe4Sb12", "space_group": "Im-3", "property": "relaxed structure and ground state", "method": {"name": "PBE+D3", "program": "dft", "in_general": "The crystal is relaxed with density functional theory in a plane-wave PAW code, using PBE+D3, with spin. That is PBE, a GGA functional, with the D3(BJ) correction for dispersion forces. DFT starts from a learned potential's guess (PET-MAD or PET-OMat) where that lies near the starting structure, and from the starting structure too where the guess goes far. A few collinear magnetic orders are tried wherever a moment survives, and the relaxation keeps the starting symmetry unless such an order lowers it. All this is at 0 K, for perfectly ordered crystals, without zero-point energy, spin–orbit coupling or a Hubbard U."}, "caution": "Some of these results are doubtful; see the notes after them.", "values": {"volume_Å3_per_atom": 21.93, "density_g_per_cm3": 8.12, "formation_energy_eV_per_atom": -0.287, "band_gap_eV": 0.0, "magnetic_order": "ferromagnetic", "net_spin_moment_μB_per_formula_unit": 0.94, "largest_atomic_spin_moment_μB": 0.29}, "structure": {"cell": {"a": 9.068}, "sites": [["La", "2a", 0, 0, 0], ["Fe", "8c", 0.25, 0.25, 0.25], ["Sb", "24g", 0, 0.1628, 0.3359]], "relaxed_in": "PBE+D3", "starting_structure": "a calculated one from the Materials Project", "before_relaxation": {"space_group": "Im-3", "cell": {"a": 9.139}, "sites": [["La", "2a", 0, 0, 0], ["Fe", "8c", 0.25, 0.25, 0.25], ["Sb", "24g", 0, 0.1626, 0.3357]]}}, "notes_on_the_results": {"notes": ["Relaxed LaFe₄Sb₁₂: space group Im-3, 17 atoms in the primitive cell, 21.93 Å³ per atom, 8.12 g/cm³", "Neighbours: La has 12 Sb at 3.38 Å [distorted icosahedron]. Fe has 6 Sb at 2.52 Å [octahedron, angles 85 to 95°]. Sb has 2 Fe at 2.52 Å (128° apart), 2 Sb at 2.95 and 2.98 Å and 1 La at 3.38 Å. The shortest La–Fe distance is 3.93 Å.", "Formation energy: −0.287 eV per atom, from double hcp La (space group P6_3/mmc), ferromagnetic bcc Fe (space group Im-3m) and rhombohedral Sb (space group R-3m).", "Magnetism: ferromagnetic, with a net moment of 0.94 μB per formula unit (μ₀M = 0.029 T). The moments within atomic spheres, whose radii are about 0.4 of each atom's shortest bond and so grow with it, are La −0.05, Fe 0.29 μB. DFT often gives a metal weak moments that the real one lacks, so these may not be real.", "This is the lowest state found from ten collinear starts. On the structure relaxed from parallel spins, rougher runs with fewer k-points give the states these energies in meV per Fe: parallel, 0; no moments, +5.2. With each relaxed and with the full k-points, the best other state lies 5.0 meV per Fe higher.", "Band gap (PBE+D3): none, so it is a metal. Its Fermi level lies about 0.3 eV below a gap of about 0.4 eV, with 1 hole between them for every 17 atoms. The density of states at the Fermi level, averaged over about 0.1 eV, is 0.63 per eV per atom. Its spin polarisation is 87%, in favour of the minority spin. It isn't a half-metal: the majority spin has a gap of 0.65 eV, but the Fermi level lies 0.11 eV below it."]}, "run_times": {"this_calculation": ["PBE+D3 single point, 9 runs (17 atoms): from 8 s (3×3×3 k-mesh, spin-polarised) to 23 s (256 k-points, spin-polarised) on 4 vCPUs (AMD EPYC), summing to 2.0 min.", "PBE+D3 single point, 7 runs (spin-polarised, light settings): from 8 s (34 atoms, 54 k-points) to 41 s (17 atoms, 5×5×5 k-mesh) on 16 vCPUs, summing to 2.0 min.", "PBE+D3 relaxation, 4 runs: from 7 s (17 atoms, 5×5×5 k-mesh, 4 steps) to 31 s (17 atoms, 5×5×5 k-mesh, spin-polarised, 5 steps) on 16 vCPUs, summing to 91 s.", "PBE+D3 single point with band energies, 3 runs (17 atoms, 256 k-points, spin-polarised): from 11 s (bands at 30 k-points) to 16 s (bands at 55 k-points) on 16 vCPUs (AMD EPYC), summing to 42 s.", "s-dftd3, D3 dispersion energies at several volumes (17 atoms): 1 s on 4 vCPUs (AMD EPYC).", "Together these used 75 vCPU-minutes."]}}